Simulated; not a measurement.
{"formula": "Cs4UGe8O20", "space_group": "P2_1/c", "property": "magnetic ground state among collinear orders", "method": {"name": "r²SCAN+U (U = 1 eV on uranium)", "program": "dft", "known_error": "On oxides and halides of Ce and uranium we have tested it on only two measured magnets, which are too few to give its error."}, "notes": ["The moments are spins alone, and a site's is that within a sphere whose radius is about 0.4 of its atom's shortest bond.", "The values with spin–orbit coupling rest on a further run, with no atom moved and the spins started along c. All the others leave it out. A small change in an actinide's spin doesn't show that the coupling matters little.", "The moments on uranium are the spins alone, without the orbital moment, which opposes the spin and is usually as large or larger. The real moments on uranium, and their order, may be quite different, or they may vanish.", "In our tests on UO₂, CeO₂ and CeF₃, the gap in r²SCAN+U was about 1 to 3 eV too narrow (against the measured gaps in Chen and Kaltsoyannis, J. Phys. Chem. C 126, 11426, 2022; Lukens et al., Chemical Science, 2023; and Itoh et al., Journal of Luminescence, 2009).", "With spin–orbit coupling a gap in r²SCAN+U is usually too narrow, so it needn't be nearer the real one than the gap without."], "caution": "Some of these results are doubtful; see the notes after them.", "structure": {"cell": {"a": 7.483, "b": 12.467, "c": 14.342, "beta": 121.3}, "sites": [["Cs", "4e", 0.3079, 0.0581, 0.8223], ["Cs", "4e", 0.335, 0.0776, 0.3309], ["U", "2a", 0, 0, 0], ["Ge", "4e", 0.036, 0.608, 0.003], ["Ge", "4e", 0.2057, 0.7297, 0.4012], ["Ge", "4e", 0.2457, 0.7235, 0.6956], ["Ge", "4e", 0.3568, 0.2372, 0.0743], ["O", "4e", 0.0669, 0.6531, 0.8913], ["O", "4e", 0.1357, 0.6106, 0.4335], ["O", "4e", 0.1436, 0.1878, 0.478], ["O", "4e", 0.1297, 0.5991, 0.6527], ["O", "4e", 0.1467, 0.7041, 0.2656], ["O", "4e", 0.1661, 0.0056, 0.5873], ["O", "4e", 0.2583, 0.6994, 0.0984], ["O", "4e", 0.2979, 0.1051, 0.0817], ["O", "4e", 0.479, 0.7505, 0.981], ["O", "4e", 0.4841, 0.1996, 0.7035]], "relaxed_in": "r²SCAN+U (U = 1 eV on uranium)", "starting_structure": "a measured one from the Crystallography Open Database"}, "values": {"magnetic_order": "ferromagnetic", "kind_of_order_is_decided_in_this_method": false, "net_moment_μB_per_formula_unit": 2.0, "magnetisation_T": 0.041, "site_moments_μB": {"U": 1.66}, "with_spin_orbit": {"sizes_of_spin_moments_μB": {"U": 1.56}, "net_spin_moment_μB_per_formula_unit": 1.9}, "without_it_on_the_same_k_points": {"sizes_of_spin_moments_μB": {"U": 1.66}, "net_spin_moment_μB_per_formula_unit": 2.0}, "list_of_orders": [{"order": "spins opposed in none of the U–U pairs at 7.48 Å and half at 9.50 Å", "energy_meV_per_magnetic_atom": -0.1}, {"order": "spins opposed in all of the U–U pairs at 7.48 Å and half at 9.50 Å", "energy_meV_per_magnetic_atom": 0.0}, {"order": "parallel spins", "energy_meV_per_magnetic_atom": 0}, {"order": "spins opposed in all of the U–U pairs at 7.48 Å and none at 9.50 Å", "energy_meV_per_magnetic_atom": 0.0}]}, "ground_state": {"method": "r²SCAN+U", "program": "dft", "energy_above_hull_meV_per_atom": 0}, "notes_on_the_results": {"notes": ["By their coarse meshes of k-points, the list's energies can be several meV off.", "The magnetic order is undecided, since the lowest states are too close to rank with confidence. One of them has opposed spins and no net moment, and the values are for another. The spins lie 7.5 Å or more apart and hardly couple, so they would be paramagnetic at all but the lowest temperatures.", "This is the lowest state found from seven collinear starts. The list's distances and energies, per U, are from rougher runs with fewer k-points, on the structure relaxed from parallel spins. The differences below zero are too small for those runs to tell, and the lowest had no final run. The list leaves out further states, from +0.1 up.", "The electrons with a U may settle in several states, and this is the lowest that a search found in this cell.", "The ground state's band edges weren't searched for again with spin–orbit coupling, so its gap with that may be too wide."]}}